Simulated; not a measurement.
{"film": "amorphous GeO₂", "guest": "Ru", "charge": "+1", "method": "Plane-wave PAW DFT in our DFT code, at Γ, in fixed periodic cells with one added atom of the guest. Many starts were proposed by a learned potential, and r²SCAN found every structure here, with a cutoff of 330 eV, coarse grids and a held total spin. Energies are single points at those structures, with a free spin and the program's search for lower electronic states, in r²SCAN, r²SCAN+rVV10 and PBEsol at 570 eV, and in HSE06 and DD-PBE0 at 510 eV. (The cutoffs are smooth, and the program's warnings quote their upper ends, 10% higher.) Another method may prefer another site, spin or path than r²SCAN's. DD-PBE0 is PBE0 with 1/ε∞ of exact exchange, here 0.4. A full shell with a wide gap was tested for a magnetic state only in r²SCAN. There is no spin–orbit coupling, and no thermal or zero-point term. A cell's highest filled and lowest empty Kohn–Sham levels are given where they lie at the guest, shifted for its images, which can put them outside the gap.", "cells": "The film is modelled by 6 periodic cells, with no surface, which were chosen from 11 for a low energy and a wide gap. First the learned potential PET-MAD-S 1.6 quenched them from the melt at a median rate of about 60 K/ps, with springs to keep hot anions from pairing. r²SCAN, in an earlier build of our DFT code, then aged each by keeping whichever of over 100 local disturbances lowered it, and r²SCAN+rVV10 relaxed it to zero stress. This record uses 2 of them.", "check_against_measurements": "This film and charge haven't been checked. In the method's main check, which it missed, singly charged ions' barriers in SiO₂ and As₂Se₃ were about a quarter too low. Six looser comparisons were from 56% too low to 31% too high, and four disputed or doubtful measurements were missed by factors of 2 to 9.", "known_errors": "Cells' barriers scatter by a median 21% of their mean. A missed chain leaves a barrier too high, and a missed site too low. Searched twice as hard from another seed, 11 barriers under 2.8 eV moved by a mean of 7% (37% at worst). Higher ones are usually too high: 11 moved by a mean of 12% (39% at worst), mostly downwards. The RPA, at r²SCAN's structures, differed from 113 full shells' barriers by a mean of 4%, and VASP's r²SCAN from 14 barriers by 1%. In cells four times as large, 9 barriers at charge +1 moved by a mean of 1.4%, and 3 other saddles weren't found again. Real films have rarer and deeper traps, and other defects, than a few small cells do.", "film_alone": {"atoms_in_a_cell": {"Ge": 36, "O": 72}, "density_g_per_cm3": 3.45, "r²SCAN_permittivity_at_Γ_as_a_median_of_three_cells": {"static": 5.12, "optical": 2.5}, "gap_at_Γ_eV": {"r²SCAN": 4.08, "r²SCAN+rVV10": 4.04, "PBEsol": 3.39, "HSE06": 5.33, "DD-PBE0": 7.73}}, "definitions": "A cell's barrier is the highest top on the lowest chain of hops found that takes the guest from its lowest site to a site at least 10 Å away, and counts from the lowest site. The search, in r²SCAN, pulled the guest from the low sites in many directions, ran elastic bands between some of them, converged the saddles that mattered, and relaxed to both sides of each. The other methods were run only at the first site and r²SCAN's one or two highest tops, so they can miss their own highest. It's that atom's own barrier, with no field and no other defect. The charge is the whole cell's, and the barrier has no correction for its images. The film's strain energy is that of its atoms as they stand, with the guest taken away, over the untouched film. Its lasting change compares the last site with the first, each emptied and relaxed. Two of the film's atoms count as bonded up to 0.33 Å over their covalent radii's sum, unless both are Si, Ge, B or P and they share two or more N, O or C neighbours. A bond is listed as broken or made only if their distance also changes by over 0.5 Å, and a metal's contacts with metals, Si or Ge aren't listed.", "this_charge's_mean_energy_over_the_stablest_at_mid-gap_eV": {"r²SCAN": 0.0, "HSE06": 0.0}, "mean_barrier_eV": {"r²SCAN": 1.97, "r²SCAN+rVV10": 1.96, "PBEsol": 1.98, "HSE06": 2.16, "DD-PBE0": 2.22}, "methods_spread_percent_of_r²SCAN's": 13, "methods_agree_on_the_cells'_order": false, "rates": {"about": "log₁₀ of the rate a second of such a move, from each method's mean barrier, with an assumed prefactor of 10¹³ a second, no field, and the film and the charge unchanged. An error of 0.2 eV is 1.5 powers of ten at 400 °C.", "100 °C": {"r²SCAN": -13.6, "r²SCAN+rVV10": -13.5, "PBEsol": -13.7, "HSE06": -16.2, "DD-PBE0": -17.0, "r²SCAN's_slowest_and_fastest_cells": [-15.4, -11.9]}, "400 °C": {"r²SCAN": -1.7, "r²SCAN+rVV10": -1.7, "PBEsol": -1.8, "HSE06": -3.2, "DD-PBE0": -3.6, "r²SCAN's_slowest_and_fastest_cells": [-2.7, -0.8]}}, "by_cell": {"cell 1": {"search": "178 pulls and 12 bands met 116 sites and 22 converged saddles, in 8,122 force calls, of which the last 4,296 gained little or nothing.", "barrier_eV": {"r²SCAN": 1.84, "r²SCAN+rVV10": 1.84, "PBEsol": 2.1, "HSE06": 2.0, "DD-PBE0": 2.0}, "r²SCAN": {"lowest_site": {"film's_bonds_changed": {"broken": {"Ge–O": 1}}, "neighbours_Å": "O 2.00, O 2.09, O 2.10, O 2.14, Ge 2.34, O 2.39", "guest's_Bader_charge_e": 0.97, "cell's_moment_μB": 1.0, "guest's_Hirshfeld_moment_μB": 0.85, "highest_filled_level": {"over_the_film's_valence_edge_eV": 1.6, "share_on_the_guest": 0.72}, "lowest_empty_level": {"over_the_film's_valence_edge_eV": 2.84, "share_on_the_guest": 0.7}, "film's_strain_energy_eV": 2.99, "atoms_within_3.6_Å_of_the_guest_xyz": "O 0.41 -1.59 -1.14; O -0.82 1.56 1.13; O 0.94 -0.44 1.82; O -0.59 0.68 -1.94; Ge 2.23 -0.20 -0.69; O -1.91 -1.35 0.49; Ge -2.34 0.40 -2.12; Ge 2.35 0.69 2.07; Ge -2.20 2.37 0.28; Ge 0.68 0.27 -3.17; Ge 0.39 -3.20 -0.47; Ge 0.47 -2.01 2.53; O -2.97 1.17 -0.68; O 2.24 0.30 -2.39; O 3.16 0.78 0.53; O 0.63 -3.21 1.29; O 3.01 -1.78 -0.57; Ge -0.20 2.37 2.64; Ge -2.45 -2.44 -0.83"}, "highest_top": {"distance_from_the_lowest_site_Å": 6.9, "film's_bonds_changed_since_then": {"broken": {"Ge–O": 1}, "made": {"Ge–O": 2}}, "neighbours_Å": "O 1.85, O 2.00, Ge 2.37, O 2.57", "guest's_Bader_charge_e": 1.04, "cell's_moment_μB": 3.0, "guest's_Hirshfeld_moment_μB": 2.45, "highest_filled_level": {"over_the_film's_valence_edge_eV": 1.02, "share_on_the_guest": 0.78}, "lowest_empty_level": {"over_the_film's_valence_edge_eV": 2.37, "share_on_the_guest": 0.73}, "film's_strain_energy_eV": 5.61, "atoms_within_3.6_Å_of_the_guest_xyz": "O 1.25 0.01 1.37; O -1.67 1.02 -0.38; Ge -0.12 -2.29 0.60; O 1.85 1.64 -0.72; O -0.47 2.38 1.51; Ge 2.47 1.22 0.89; O 1.50 -2.55 -0.14; Ge -1.36 2.93 0.10; Ge -3.20 0.31 -0.97; O -0.45 3.13 -1.38; O -1.16 -3.36 -0.35; O -3.04 -1.37 -1.37"}, "hops": [{"top_eV": 1.57, "top_is": "the highest point of a pull or a band, as no saddle converged", "neighbours_at_the_top_Å": "O 1.93, O 1.98, O 2.17, Ge 2.24", "next_site_eV": 0.53, "neighbours_there_Å": "O 1.87, O 1.88, Ge 2.32", "guest_moves_Å": 3.4, "film's_largest_move_Å": 1.0, "lesser_sites_passed": 5}, {"top_eV": 1.73, "neighbours_at_the_top_Å": "O 2.01, O 2.16, O 2.38, O 2.39, Ge 2.54", "next_site_eV": 0.86, "neighbours_there_Å": "O 2.15, O 2.31, O 2.36, O 2.38, O 2.61", "guest_moves_Å": 1.1, "film's_largest_move_Å": 1.0}, {"top_eV": 0.93, "neighbours_at_the_top_Å": "O 2.12, O 2.17, O 2.42, O 2.64", "next_site_eV": 0.6, "neighbours_there_Å": "O 1.88, O 2.16, O 2.20, Ge 2.38, O 2.67", "guest_moves_Å": 1.4, "film's_largest_move_Å": 1.1, "lesser_sites_passed": 1}, {"top_eV": 1.84, "neighbours_at_the_top_Å": "O 1.85, O 2.00, Ge 2.37, O 2.57", "next_site_eV": 1.31, "neighbours_there_Å": "O 1.90, O 2.11, O 2.14, O 2.24, Ge 2.28", "guest_moves_Å": 2.6, "film's_largest_move_Å": 0.9, "lesser_sites_passed": 2}, {"top_eV": 1.77, "top_is": "the highest point of a pull or a band, as no saddle converged", "neighbours_at_the_top_Å": "O 2.11, O 2.18, O 2.32, Ge 2.39, O 2.50, O 2.60", "next_site_eV": 1.29, "neighbours_there_Å": "O 2.11, O 2.18, O 2.21, O 2.56", "guest_moves_Å": 2.7, "film's_largest_move_Å": 1.2, "lesser_sites_passed": 1}, {"top_eV": 1.24, "top_is": "the highest point of a pull or a band, as no saddle converged", "neighbours_at_the_top_Å": "O 2.12, O 2.19", "next_site_eV": 1.03, "neighbours_there_Å": "O 2.12, O 2.16, O 2.30, O 2.65", "guest_moves_Å": 2.5, "film's_largest_move_Å": 0.9, "lesser_sites_passed": 1}], "film's_bonds_changed_at_the_end": {"made": {"Ge–O": 1}}, "lasting_change_in_the_film_eV": 0.0}}, "cell 2": {"search": "9 paths that a learned potential proposed, 562 pulls (61 of them drawing together atoms of the film that had lost a bond) and 16 bands met 293 sites and 52 converged saddles, in 21,422 force calls, of which the last 4,057 gained little or nothing.", "barrier_eV": {"r²SCAN": 2.1, "r²SCAN+rVV10": 2.08, "PBEsol": 1.86, "HSE06": 2.32, "DD-PBE0": 2.44}, "r²SCAN": {"lowest_site": {"film's_bonds_changed": {"broken": {"Ge–O": 1}}, "neighbours_Å": "O 1.93, O 2.05, O 2.10, O 2.10, O 2.13, O 2.15", "guest's_Bader_charge_e": 1.56, "cell's_moment_μB": 1.0, "guest's_Hirshfeld_moment_μB": 0.76, "highest_filled_level": {"over_the_film's_valence_edge_eV": 1.53, "share_on_the_guest": 0.64}, "lowest_empty_level": {"over_the_film's_valence_edge_eV": 2.72, "share_on_the_guest": 0.69}, "film's_strain_energy_eV": 6.73, "atoms_within_3.6_Å_of_the_guest_xyz": "O 0.65 -1.81 -0.12; O 0.59 0.89 -1.75; O -0.23 2.04 0.45; O 1.96 0.71 0.33; O -1.00 -0.51 1.81; O -2.04 -0.52 -0.43; Ge 1.41 2.33 -0.60; Ge -2.33 -1.50 1.04; Ge -2.96 1.00 -0.74; Ge 0.06 -3.07 0.96; Ge 0.08 -1.03 3.13; Ge -1.51 2.54 1.55; O -2.05 1.66 -2.05; O 1.56 -0.12 3.03; Ge 1.29 0.26 -3.23; O -2.95 1.88 0.77"}, "highest_top": {"distance_from_the_lowest_site_Å": 1.3, "film's_bonds_changed_since_then": {"broken": {"Ge–O": 2}, "made": {"Ge–O": 2}}, "neighbours_Å": "O 1.91, O 1.91, O 2.22, Ge 2.24, O 2.51, O 2.64", "guest's_Bader_charge_e": 1.06, "cell's_moment_μB": 1.0, "guest's_Hirshfeld_moment_μB": 0.76, "highest_filled_level": {"over_the_film's_valence_edge_eV": 1.67, "share_on_the_guest": 0.62}, "lowest_empty_level": {"over_the_film's_valence_edge_eV": 2.75, "share_on_the_guest": 0.62}, "film's_strain_energy_eV": 7.15, "atoms_within_3.6_Å_of_the_guest_xyz": "O 1.65 0.29 -0.92; O -0.57 1.74 0.54; O -1.75 -0.92 1.01; Ge -1.12 -0.54 -1.86; O 0.94 -0.61 2.24; O -0.38 -2.19 -1.42; Ge -0.51 -1.61 2.10; Ge -2.17 1.97 1.14; Ge 3.12 -0.52 -0.45; O -0.05 -3.10 1.33; O 2.70 -2.00 0.38; O -3.03 -0.99 -1.33; Ge -0.68 -3.49 -0.27"}, "hops": [{"top_eV": 0.7, "neighbours_at_the_top_Å": "O 1.91, O 2.04, O 2.09, O 2.15, O 2.22", "next_site_eV": 0.24, "neighbours_there_Å": "O 1.92, O 2.00, O 2.10, O 2.12, O 2.17, O 2.28", "guest_moves_Å": 1.0, "film's_largest_move_Å": 0.6}, {"top_eV": 1.48, "top_is": "a site with next to no barrier beside it", "neighbours_at_the_top_Å": "O 1.91, O 1.95, O 1.97, O 2.18, O 2.33, Ge 2.45", "next_site_eV": 0.92, "neighbours_there_Å": "O 1.93, O 1.95, O 2.16, O 2.25, O 2.27, Ge 2.27", "guest_moves_Å": 0.1, "film's_largest_move_Å": 2.0, "lesser_sites_passed": 1}, {"top_eV": 2.1, "neighbours_at_the_top_Å": "O 1.91, O 1.91, O 2.22, Ge 2.24, O 2.51, O 2.64", "next_site_eV": 0.84, "neighbours_there_Å": "O 1.93, O 2.00, O 2.12, Ge 2.34, O 2.44, O 2.71", "guest_moves_Å": 1.8, "film's_largest_move_Å": 1.6}, {"top_eV": 1.9, "neighbours_at_the_top_Å": "O 2.11, O 2.12, O 2.23, O 2.24, O 2.37", "next_site_eV": 0.53, "neighbours_there_Å": "O 1.97, O 2.08, O 2.11, O 2.26, Ge 2.33, O 2.56", "guest_moves_Å": 1.3, "film's_largest_move_Å": 1.3, "lesser_sites_passed": 4}, {"top_eV": 1.43, "neighbours_at_the_top_Å": "O 2.33, O 2.44, O 2.45, O 2.64, O 2.71", "next_site_eV": 0.96, "neighbours_there_Å": "O 2.17, O 2.21, O 2.48, O 2.50", "guest_moves_Å": 5.2, "film's_largest_move_Å": 1.0, "lesser_sites_passed": 5}, {"top_eV": 1.5, "top_is": "the highest point of a pull or a band, as no saddle converged", "neighbours_at_the_top_Å": "O 2.24, O 2.33, O 2.35, O 2.47", "next_site_eV": 1.28, "neighbours_there_Å": "O 2.20, O 2.21, O 2.43", "guest_moves_Å": 7.1, "film's_largest_move_Å": 0.8, "lesser_sites_passed": 4}], "film's_bonds_changed_at_the_end": {"made": {"Ge–O": 1}}, "lasting_change_in_the_film_eV": 0.0}}}, "doubts": ["Some of these results are doubtful; see the notes after them."], "notes_on_the_results": {"doubts": ["At the highest top in cell 1, the state in r²SCAN, r²SCAN+rVV10, PBEsol, HSE06 and DD-PBE0 has a moment of about 3 μB, but the structure was found with 1.", "In cell 1 the single points put the barrier far from the search's own, so an electronic state probably differs."]}, "run_times": ["further relaxations at one charge, in r²SCAN at the searches' cutoff, in our DFT code, 2 runs (109 atoms): 4,371 to 9,814 s each on 16 vCPUs (AMD EPYC, Intel Xeon).", "a stretch of the search for hops, in r²SCAN at the searches' cutoff, in our DFT code, 7 runs (109 atoms): 7,635 to 12,567 s each on 16 vCPUs (AMD EPYC, AMD EPYC 9755, Intel Xeon).", "a stretch of the search for hops, in r²SCAN at the searches' cutoff, in our DFT code, 4 runs (109 atoms): 5 to 4,230 s each on one H100.", "bands that could complete a lower chain, in r²SCAN at the searches' cutoff, in our DFT code, 2 runs (109 atoms): 81 to 247 s each on one H100.", "single points in r²SCAN, with the search for lower states, in our DFT code, 6 runs (108 to 109 atoms): 676 to 1,871 s each on 8 vCPUs (AMD EPYC, Intel Xeon).", "single points in r²SCAN, then r²SCAN+rVV10, then PBEsol, with the search for lower states, in our DFT code, 5 runs (109 atoms): 281 to 514 s each on 8 vCPUs (AMD EPYC, Intel Xeon).", "single points in HSE06, then DD-PBE0, with the search for lower states, in our DFT code, 5 runs (109 atoms): 44 to 50 s each on one H100.", "relaxations of the film with the guest taken out, in r²SCAN at the searches' cutoff, in our DFT code, 2 runs (108 atoms): 308 to 309 s each on 4 vCPUs (AMD EPYC).", "searches for saddles and their ends with a learned potential, and not DFT, 2 runs (109 atoms): 549 to 637 s each on one shared H100.", "saddles from proposed paths, in r²SCAN at the searches' cutoff, in our DFT code (109 atoms): 697 s on one H100."]}